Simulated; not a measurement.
{"formula": "PtCuZn3", "space_group": "C2/c", "property": "plasma frequency and Fermi velocity", "method": {"name": "r²SCAN", "program": "The DFT code and BoltzTraP2 26.3.1", "known_error": "In our tests on 28 metals, its plasma frequencies missed the measured ones by 13% in the median and were mostly too high, most of all in the magnets Fe and FeSn, at 1.7 and 2.6 times the measured."}, "notes": ["BoltzTraP2 interpolated the bands from 3441 irreducible k-points. The sums over the Fermi surface are at 300 K, without spin–orbit coupling. The plasma frequency is Drude's, unscreened. All electrons are taken to have one mean free path λ, which isn't calculated. Correlations that make electrons heavier are left out."], "structure": {"cell": {"a": 4.566, "b": 13.568, "c": 4.555, "beta": 107.07}, "sites": [["Pt", "4e", 0, 0.15, 0.25], ["Cu", "4e", 0, 0.3514, 0.25], ["Zn", "4e", 0, 0.5511, 0.25], ["Zn", "4e", 0, 0.7503, 0.25], ["Zn", "4e", 0, 0.9494, 0.25]], "relaxed_in": "r²SCAN", "starting_structure": "a calculated one from the Alexandria database"}, "values": {"plasma_frequency_eV": 6.84, "rms_fermi_velocity_1e5_m_per_s": 9.16, "resistivity_times_mean_free_path_1e-16_ohm_m2": 10.4, "lowest_plasma_frequency_eV": 6.24, "highest_plasma_frequency_eV": 7.56, "resistivity_times_mean_free_path_along_best_axis_1e-16_ohm_m2": 8.65, "resistivity_times_mean_free_path_along_worst_axis_1e-16_ohm_m2": 13.4}, "ground_state": {"method": "r²SCAN", "program": "dft", "energy_above_hull_meV_per_atom": 28, "magnetic_order": "none"}, "notes_on_the_results": {"notes": ["The plasma frequency is 7.56 eV at 9° from [10−1], 6.66 at 9° from [101] and 6.24 along b, with a root mean square of 6.84. On their own k-mesh, these sums have 0.29 states per eV and atom at the Fermi level.", "The resistivity times λ is 8.65 × 10⁻¹⁶ Ω m² at 16° from a, 10.1 at 16° from the normal to the ab plane and 13.4 along b, with a harmonic mean of 10.4."]}, "run_times": {"this_property": ["r²SCAN single point with band energies, 9 runs (10 atoms, 360 k-points): from 13 s (bands at 180 k-points) to 40 s (bands at 1,290 k-points) on 16 vCPUs (AMD EPYC), summing to 3.8 min.", "BoltzTraP2, band interpolation and Boltzmann transport, 3 runs (10 atoms, 6 bands): from 12 s (180 irreducible k-points) to 15 s (1,290 irreducible k-points) on 4 vCPUs (Intel Xeon), summing to 40 s.", "BoltzTraP2, band interpolation and Boltzmann transport (10 atoms, 6 bands, 3,441 irreducible k-points): 30 s on 32 vCPUs (AMD EPYC).", "Together these used 79 vCPU-minutes."]}}